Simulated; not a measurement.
{"formula": "CsRuHBr6", "space_group": "P-1", "property": "band gap", "method": {"name": "HSE06, without phonons or spin–orbit coupling", "program": "dft", "known_error": "In our one test on a magnet of a 4d or 5d metal HSE06's gap was about 2 eV wider than the measured one, and in 44 magnetic insulators of 3d metals it missed by 0.7 eV on average."}, "notes": ["Whether the gap is direct is judged in the zone of the magnetic cell, which is twice as large as the crystal's primitive cell and folds its bands.", "The remaining notes are on the crystal's structure and ground state.", "r²SCAN+rVV10 can choose the wrong magnetic order, or give one to a crystal that really has none."], "caution": "The crystal's structure or ground state is in some doubt; see the notes after the results.", "values": {"band_gap_eV": 1.48, "gap_type": "direct", "least_direct_gap_eV": 1.48}, "structure": {"cell": {"a": 6.353, "b": 6.831, "c": 6.884, "alpha": 83.61, "beta": 88.37, "gamma": 64.71}, "sites": [["Cs", "1a", 0, 0, 0], ["Ru", "1h", 0.5, 0.5, 0.5], ["H", "1g", 0, 0.5, 0.5], ["Br", "2i", 0.0687, 0.7078, 0.5401], ["Br", "2i", 0.4177, 0.371, 0.2022], ["Br", "2i", 0.4859, 0.1806, 0.7005]], "relaxed_in": "r²SCAN+rVV10", "starting_structure": "a calculated one from the Alexandria database"}, "ground_state": {"method": "r²SCAN+rVV10", "program": "dft", "energy_above_hull_meV_per_atom": 51, "band_gap_eV": 0.44, "magnetic_order": "antiferromagnetic"}, "notes_on_the_results": {"notes": ["The remaining notes are on the crystal's structure and ground state.", "The crystal's relaxation began in space group P1 with 9 atoms in the primitive cell, and ended within 0.03 Å of the higher symmetry of space group P-1.", "The ground state leaves out spin–orbit coupling, which is strong on Ru, and can change or remove the moments, and with them the order and any gap."]}, "run_times": {"this_property": ["HSE06 single point with band energies (18 atoms, 12 k-points, bands at 6 k-points, spin-polarised): 79 s on 16 vCPUs (Intel Xeon)."]}}